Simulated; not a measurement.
{"material": "amorphous Hf₅₂Lu₄₈ oxide", "family": "amorphous high-κ oxides", "design": {"base": "Hf", "second": "Lu", "second_percent": 48, "third": null, "third_percent": 0, "fourth": null, "fourth_percent": 0, "nitrogen": 0}, "nominal_atomic_percent": {"Hf": 18.84, "Lu": 17.39, "O": 63.77}, "method": "One cell of this glass, which learned potentials quenched from the melt and DFT then relaxed. One cell's values scatter about the glass's. Springs kept the hot anions from pairing. So fast a quench leaves more disorder than a real glass has, and the composition may really crystallise or unmix. VASP then calculated the cells in r²SCAN+rVV10 at one k-point, without spin. A cell counts as relaxed if no force is over 0.15 eV/Å. A learned potential proposes how the ions follow a strain or a field, and directions in which it slides are pinned. That can leave one cell's modulus a fifth too high. The moduli are Voigt's averages, an upper bound. Neighbours are counted within 1.32 times the cation's usual distance to its three nearest anions, and their means are over the cations. The mean bond length averages each kind of bond's median. The formation energy is from the elements' crystals and molecules, whose runs had their own cutoff and k-meshes, with no correction. The electrons' responses are plain r²SCAN's. The spectrum is of independent electrons on a finer mesh, with the empty bands raised by HSE06's shift. Tauc's line is fitted where α is 30,000 to 200,000 per cm, and no gap is given where it ends well below the cells' lowest transitions. The index is at 633 nm, from ε∞ in a finite field, with that spectrum's dispersion.", "check_against_measurements": {"summary": "Against measurements on dense films and bulk glasses of oxides and oxynitrides, this method's mean error, and its root-mean-square error in a change, were: density 1% low and 5% (45 cases); Young's modulus 18% low and 21% (29 cases); index 1% high and 3% (34 cases); dielectric constant κ 3% low and 37% (76 cases); Tauc gap 13% low and 23% (31 cases, and 1 with no value). Over amorphous materials of all sorts, they were 1% high and 2% for 50 bond lengths, and 1% high and 13% for 53 coordination numbers. No formation energy or thermal conductivity was compared.", "properties": {"density": {"bar": "met", "least_change_taken_as_resolved": "12%"}, "Young's modulus": {"bar": "missed, with an error in a change of 21% (23% among films), against a bar of 11% and 64% for predicting no change", "least_change_taken_as_resolved": "26%"}, "refractive index": {"bar": "missed, with an error in a change of 4.1% among films, against a bar of 3.5% and 19% for predicting no change", "least_change_taken_as_resolved": "7%"}, "dielectric constant κ": {"bar": "missed, with an error in a change of 37% (45% among films), against a bar of 15% and 90% for predicting no change", "least_change_taken_as_resolved": "57%"}, "Tauc gap": {"bar": "missed, with an error in a change of 23%, against a bar of 9% and 39% for predicting no change", "least_change_taken_as_resolved": "26%"}, "mean bond length": {"bar": "missed, with an error in a change of 2.7% among films, against a bar of 2% and 22% for predicting no change", "least_change_taken_as_resolved": "4%"}, "mean coordination number": {"bar": "missed, with an error in a change of 13% (15% among films), against a bar of 10% and 69% for predicting no change", "least_change_taken_as_resolved": "17%"}}}, "atoms_in_the_cell": {"Hf": 19, "Lu": 18, "O": 65}, "density_g_per_cm3": 9.367, "youngs_modulus_gpa": 145.328, "mean_coordination": 6.216, "mean_bond_length_angstrom": 2.162, "formation_energy_ev_per_atom": -3.772, "bulk_modulus_gpa": 133.287, "shear_modulus_gpa": 55.12, "failures": [], "structure_from_the_learned_potential": {"cubic_cell_side_angstrom": 11.069, "positions_angstrom": {"Hf": [[9.784, 0.299, 1.582], [10.356, 3.549, 3.853], [8.192, 9.926, 7.405], [3.361, 4.529, 2.009], [2.299, 5.438, 9.775], [1.769, 1.013, 3.024], [8.961, 6.084, 2.282], [5.137, 6.909, 3.452], [2.459, 8.49, 9.265], [8.079, 7.297, 5.325], [8.01, 2.921, 1.716], [7.521, 10.565, 3.847], [3.557, 3.613, 5.119], [5.301, 3.093, 10.047], [8.235, 1.726, 9.372], [4.062, 9.913, 3.594], [0.707, 6.32, 3.957], [10.206, 1.252, 6.057], [2.1, 2.647, 7.984]], "Lu": [[5.093, 7.907, 0.242], [10.833, 7.771, 7.51], [6.835, 4.153, 4.658], [5.686, 10.764, 9.698], [5.275, 8.785, 6.354], [10.831, 10.741, 9.428], [8.373, 5.353, 9.836], [5.838, 6.378, 8.348], [0.356, 8.356, 0.849], [0.391, 2.913, 10.979], [8.266, 8.769, 10.563], [2.717, 0.402, 10.81], [9.912, 4.373, 7.075], [2.334, 10.563, 6.52], [2.88, 6.717, 6.399], [4.988, 1.614, 1.993], [5.023, 1.168, 6.841], [10.984, 9.308, 4.235]], "O": [[3.29, 2.641, 3.191], [9.438, 0.677, 7.871], [0.27, 2.54, 7.073], [0.216, 10.696, 5.872], [9.791, 1.374, 10.72], [10.061, 2.448, 1.984], [9.727, 6.115, 8.307], [4.964, 8.589, 2.308], [4.364, 10.587, 5.578], [2.18, 10.444, 4.259], [2.894, 1.903, 6.109], [4.367, 6.229, 1.687], [0.935, 4.11, 9.159], [9.444, 7.31, 0.756], [0.366, 10.741, 2.47], [7.83, 10.718, 9.428], [5.656, 0.105, 3.395], [7.147, 6.457, 3.462], [1.072, 9.51, 8.122], [9.164, 9.82, 3.025], [10.796, 5.182, 2.532], [1.647, 7.173, 10.709], [8.534, 4.253, 3.277], [5.03, 6.56, 6.423], [3.374, 0.036, 2.037], [6.404, 4.583, 9.253], [6.724, 8.804, 4.627], [6.443, 2.898, 2.904], [0.945, 7.959, 2.804], [7.961, 0.846, 2.226], [1.225, 1.466, 9.533], [7.19, 8.02, 7.233], [2.721, 4.502, 6.684], [4.847, 4.93, 4.012], [9.408, 8.672, 6.052], [3.393, 0.776, 8.277], [0.392, 1.916, 4.284], [3.54, 3.677, 9.22], [4.725, 1.188, 10.909], [8.965, 3.478, 8.818], [6.951, 7.083, 10.117], [1.982, 4.55, 0.574], [5.371, 2.995, 5.766], [1.406, 9.8, 10.631], [0.985, 7.588, 5.561], [6.455, 9.514, 0.19], [8.008, 5.447, 6.041], [3.389, 8.701, 7.382], [1.682, 6.75, 8.206], [6.219, 1.784, 8.668], [2.35, 5.162, 3.807], [4.692, 3.566, 0.881], [4.046, 6.727, 9.522], [6.168, 10.414, 7.507], [7.165, 2.425, 11.011], [10.986, 4.895, 5.233], [9.529, 9.02, 8.724], [8.527, 4.705, 0.761], [9.677, 7.115, 3.968], [1.593, 1.697, 1.108], [3.89, 8.028, 4.607], [8.289, 0.11, 5.58], [9.951, 9.912, 0.236], [3.997, 9.459, 10.186], [9.126, 2.884, 5.39]]}}, "structure_relaxed_by_dft": {"cubic_cell_side_angstrom": 11.035, "positions_angstrom": {"Hf": [[9.74, 0.285, 1.577], [10.314, 3.546, 3.858], [8.179, 9.931, 7.365], [3.378, 4.522, 2.02], [2.321, 5.411, 9.736], [1.753, 1.016, 3.006], [8.923, 6.058, 2.295], [5.112, 6.886, 3.5], [2.464, 8.457, 9.239], [8.045, 7.269, 5.327], [7.97, 2.902, 1.748], [7.484, 10.514, 3.81], [3.517, 3.6, 5.093], [5.303, 3.101, 10.025], [8.202, 1.728, 9.365], [4.017, 9.878, 3.564], [0.697, 6.304, 3.947], [10.157, 1.261, 6.024], [2.085, 2.656, 7.951]], "Lu": [[5.086, 7.84, 0.247], [10.817, 7.762, 7.469], [6.8, 4.161, 4.678], [5.663, 10.715, 9.667], [5.266, 8.786, 6.31], [10.785, 10.722, 9.396], [8.391, 5.371, 9.855], [5.874, 6.329, 8.246], [0.366, 8.324, 0.847], [0.335, 2.939, 10.925], [8.253, 8.727, 10.504], [2.694, 0.423, 10.769], [9.882, 4.362, 7.083], [2.316, 10.534, 6.511], [2.881, 6.698, 6.355], [4.987, 1.597, 1.972], [5.004, 1.187, 6.823], [10.954, 9.286, 4.221]], "O": [[3.266, 2.618, 3.17], [9.386, 0.709, 7.844], [0.26, 2.533, 7.046], [0.194, 10.668, 5.881], [9.744, 1.348, 10.709], [9.998, 2.422, 2.01], [9.721, 6.126, 8.304], [4.943, 8.545, 2.326], [4.346, 10.577, 5.536], [2.145, 10.427, 4.247], [2.858, 1.9, 6.08], [4.355, 6.222, 1.697], [0.928, 4.128, 9.094], [9.419, 7.225, 0.708], [0.361, 10.694, 2.451], [7.82, 10.686, 9.409], [5.624, 0.083, 3.378], [7.124, 6.414, 3.485], [1.088, 9.488, 8.097], [9.132, 9.768, 2.997], [10.765, 5.154, 2.526], [1.699, 7.15, 10.695], [8.503, 4.255, 3.284], [5.106, 6.514, 6.223], [3.343, 0.036, 2.0], [6.438, 4.552, 9.209], [6.699, 8.753, 4.583], [6.427, 2.851, 2.964], [0.977, 7.929, 2.794], [7.909, 0.826, 2.218], [1.194, 1.486, 9.491], [7.169, 8.014, 7.216], [2.723, 4.493, 6.686], [4.801, 4.874, 3.919], [9.368, 8.661, 6.01], [3.37, 0.758, 8.254], [0.378, 1.905, 4.274], [3.532, 3.652, 9.201], [4.71, 1.201, 10.849], [9.022, 3.471, 8.897], [6.917, 7.052, 10.055], [2.0, 4.542, 0.565], [5.327, 3.029, 5.787], [1.407, 9.768, 10.593], [0.991, 7.583, 5.541], [6.453, 9.467, 0.224], [8.008, 5.432, 6.09], [3.413, 8.647, 7.368], [1.674, 6.737, 8.184], [6.211, 1.791, 8.637], [2.334, 5.129, 3.839], [4.718, 3.581, 0.886], [4.061, 6.673, 9.432], [6.164, 10.407, 7.467], [7.127, 2.401, 11.007], [10.95, 4.89, 5.237], [9.513, 9.015, 8.67], [8.487, 4.673, 0.798], [9.655, 7.089, 3.967], [1.539, 1.71, 1.103], [3.822, 8.024, 4.596], [8.263, 0.113, 5.536], [9.922, 9.862, 0.233], [3.993, 9.412, 10.175], [9.066, 2.89, 5.381]]}}, "run_times": ["melt and quench on the learned potential PET-MAD-S 1.6 (with VASP's single points, to correct its pressure), 6 runs (97 to 102 atoms): 7,637 to 10,119 s each on 4 vCPUs (AMD EPYC).", "r²SCAN+rVV10 relaxation in VASP, 6 runs (97 to 102 atoms): 1,238 to 6,608 s each on 16 vCPUs (AMD EPYC, Intel Xeon).", "r²SCAN response to a field in VASP, 4 runs (97 to 102 atoms): 4,229 to 5,695 s each on 16 vCPUs (AMD EPYC).", "r²SCAN+rVV10 force constants in VASP, 4 runs (97 to 102 atoms): 973 to 2,011 s each on 16 vCPUs (AMD EPYC, Intel Xeon).", "r²SCAN+rVV10 elastic constants in VASP, 6 runs (97 to 102 atoms): 1,584 to 3,689 s each on 16 vCPUs (AMD EPYC, Intel Xeon).", "HSE06 levels in VASP, 4 runs (97 to 102 atoms): 506 to 775 s each on 16 vCPUs (AMD EPYC).", "r²SCAN optical spectrum in VASP, 4 runs (97 to 102 atoms): 1,312 to 2,036 s each on 16 vCPUs (AMD EPYC, Intel Xeon)."]}